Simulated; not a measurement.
{"formula": "Zr8C3O2", "space_group": "C2/m", "property": "Bader charges", "method": {"name": "r²SCAN, with Bader's analysis of the density", "program": "our DFT code", "known_error": "In our tests on over 100 crystals, our DFT code's and VASP's mean charges of an element differed by 0.01 e in the median, and by about 0.3 e at most, in perchlorates, where our DFT code's match a calculation with all the electrons."}, "notes": ["Sites are numbered by element in the order of the structure's list, and are given only where an element's atoms differ by 0.05 e or more.", "A Bader charge is not an oxidation state: in a salt it's usually smaller, and in an alloy it also counts how the atoms share the space.", "Our own script averages the atoms' charges, and gives any maximum of the density on a bond between two like atoms of a non-metal or metalloid to those atoms.", "Electrons between the atoms, as in an electride, count as an atom's unless the density has a maximum there."], "values": {"mean_charges_e": {"Zr": 1.2, "C": -2.19, "O": -1.5}, "charges_of_unlike_sites_e": {"Zr1": 1.35, "Zr2": 0.98, "Zr3": 1.23, "C1": -2.12, "C2": -2.22}, "mean_basin_volumes_Å3": {"Zr": 16.9, "C": 14.2, "O": 11.4}}, "structure": {"cell": {"a": 10.726, "b": 6.588, "c": 5.671, "beta": 91.16}, "sites": [["Zr", "4i", 0.1186, 0, 0.6732], ["Zr", "4i", 0.3815, 0, 0.3308], ["Zr", "8j", 0.1249, 0.2435, 0.174], ["C", "2a", 0, 0, 0], ["C", "4h", 0, 0.2488, 0.5], ["O", "4i", 0.2604, 0, 0.999]], "relaxed_in": "r²SCAN", "starting_structure": "a calculated one from the Alexandria database"}, "ground_state": {"method": "r²SCAN", "program": "our DFT code", "energy_above_hull_meV_per_atom": 76, "magnetic_order": "none"}, "run_times": {"this_property": ["Our DFT code, r²SCAN single point with Bader charges (13 atoms, 480 k-points): 19 s on 16 vCPUs (AMD EPYC)."]}}